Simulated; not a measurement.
{"formula": "LaCuAs2", "space_group": "P4/nmm", "property": "relaxed structure and formation energy", "method": {"name": "r²SCAN", "program": "dft", "known_error": "On compounds other than oxides and halides in our tests, it missed measured formation enthalpies by 0.06 eV per atom and volumes by 1.6% on average. Its competing phases and elements may have used any of our builds. Put on one zero, their energies agreed within 0.13 meV per atom in nine of ten, but about one magnetic run in fifty ended in another state."}, "notes": ["A learned potential took the relaxation's first steps, and DFT finished it. No distortion of lower symmetry was looked for, except any that an order of spins or orbitals brings, so the crystal may be unstable against one.", "The hull is built from a list of measured and predicted phases of these elements, in the same method. Most of those were relaxed by a learned potential and then loosely by DFT, which in a few left the potential's cell as it was.", "In our tests the cohesive energies of 22 transition metals missed by 0.4 eV per atom on average, and a compound carries its elements' errors in proportion.", "The states at the Fermi level are averaged over about 0.1 eV.", "A label such as As1 counts that element's sites, in the structure's order.", "The formation energy is relative to double hcp La, fcc Cu and black As (not its usual form)."], "values": {"formation_energy_eV_per_atom": -0.988, "energy_above_hull_meV_per_atom": 6, "cohesive_energy_eV_per_atom": 4.38, "band_gap_eV": 0.0, "states_at_fermi_level_per_eV_per_atom": 0.23, "unenhanced_sommerfeld_coefficient_mJ_per_K2_per_mol_of_atoms": 0.54, "density_g_per_cm3": 7.0, "volume_Å3_per_atom": 20.88, "magnetic_order": "none", "dimensions_of_bonding": 3, "is_polar": false, "nearest_neighbours_Å": {"Cu–As": 2.49, "As–As": 2.84, "La–As": 3.1}, "neighbours": {"La": "8 As (4 at 3.10 and 4 at 3.19 Å), 4 Cu at 3.37 Å and 4 La at 4.01 Å", "Cu": "4 As at 2.49 Å, 4 Cu at 2.84 Å and 4 La at 3.37 Å [CuAs₄ tetrahedron]", "As1": "4 As at 2.84 Å and 4 La at 3.19 Å", "As2": "4 Cu at 2.49 Å and 4 La at 3.10 Å"}, "lowest_mixture_of_other_formulas": [{"formula": "La4Cu5As8", "space_group": "Amm2", "share_of_atoms": 0.85, "formation_energy_eV_per_atom": -0.927, "structure_is_from": "the Materials Project"}, {"formula": "LaAs2", "space_group": "P2_1/c", "share_of_atoms": 0.15, "formation_energy_eV_per_atom": -1.237, "structure_is_from": "the Materials Project"}], "energy_above_that_mixture_meV_per_atom": -14}, "structure": {"origin_choice": 2, "cell": {"a": 4.011, "c": 10.382}, "sites": [["La", "2c", 0.25, 0.25, 0.2611], ["Cu", "2a", 0.75, 0.25, 0], ["As", "2b", 0.75, 0.25, 0.5], ["As", "2c", 0.25, 0.25, 0.8583]], "relaxed_in": "r²SCAN", "before_relaxation": {"source": "a calculated one from the Open Quantum Materials Database", "space_group": "P4/nmm", "origin_choice": 2, "cell": {"a": 4.026, "c": 10.322}, "sites": [["La", "2c", 0.25, 0.25, 0.26], ["Cu", "2a", 0.75, 0.25, 0], ["As", "2b", 0.75, 0.25, 0.5], ["As", "2c", 0.25, 0.25, 0.8552]]}}, "notes_on_the_results": {"notes": ["Through its 8 As, La shares faces with 4 La, edges with 4 La and 4 Cu, and corners with 4 La and 8 Cu. Through its 4 As, Cu shares edges with 4 La and 4 Cu, and corners with 8 La and 4 Cu (Cu–As–Cu 107°).", "The crystal lies 6 meV per atom above another structure of this formula, one built by analogy in space group Fmm2. That structure has a formation energy of −0.994 eV per atom and 21.0 Å³ per atom, and is listed with 8 atoms in its primitive cell. On its own mesh of k-points, that structure's gap is zero in r²SCAN.", "The relaxed crystal is itself among the listed phases, one built by analogy with a form of GdCuAs₂.", "No lower state came from starting with parallel spins.", "Its electrons could fill whole bands, but these overlap the next by at least 0.96 eV."]}, "run_times": {"relaxation_and_ground_state": ["The learned potential PET-MAD, first guess at the structure, which DFT may not use (8 atoms): 10 s on 4 vCPUs (AMD EPYC).", "r²SCAN single point, 5 runs (8 atoms): from 6 s (196 k-points, spin-polarised, light settings) to 10 s (64 k-points, spin-polarised) on 4 vCPUs (AMD EPYC), summing to 40 s.", "r²SCAN relaxation (8 atoms, 256 k-points, 5 steps): 19 s on 4 vCPUs (AMD EPYC).", "r²SCAN relaxation (8 atoms, 576 k-points, 4 steps): 10 s on 16 vCPUs (AMD EPYC).", "r²SCAN single point with band energies (8 atoms, 256 k-points, bands at 148 k-points): 13 s on 4 vCPUs (AMD EPYC).", "Together these used 8.1 vCPU-minutes."]}}